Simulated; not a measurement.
{"formula": "Ce5Y3N8", "space_group": "R-3m", "property": "plasma frequency and Fermi velocity", "method": {"name": "r²SCAN", "program": "The DFT code and BoltzTraP2 26.3.1", "known_error": "In our tests on 28 metals, its plasma frequencies missed the measured ones by 13% in the median and were mostly too high, most of all in the magnets Fe and FeSn, at 1.7 and 2.6 times the measured."}, "notes": ["BoltzTraP2 interpolated the bands from 2480 irreducible k-points. The sums over the Fermi surface are at 300 K, without spin–orbit coupling. The plasma frequency is Drude's, unscreened. All electrons are taken to have one mean free path λ, which isn't calculated. Correlations that make electrons heavier are left out.", "These are the figures of the magnetic order that is given, and can change much with that order.", "Where Ce's 4f states lie at the Fermi level, their correlation can make the real velocity and plasma frequency far lower.", "The remaining notes are on the crystal's structure and ground state.", "r²SCAN leaves the 4f electron of trivalent Ce at the Fermi level, which can make an insulator a metal. A partly filled 4f shell has several states in r²SCAN, and a calculation can end in one that is up to 0.1 eV per atom above the lowest.", "r²SCAN can give a metal moments that are too large, or that the real one lacks, and can choose the wrong order."], "caution": "The crystal's structure or ground state is in some doubt; see the notes after the results.", "structure": {"cell": {"a": 7.084, "c": 17.394}, "sites": [["Ce", "3a", 0, 0, 0], ["Ce", "3b", 0, 0, 0.5], ["Ce", "9d", 0.5, 0, 0.5], ["Y", "9e", 0.5, 0, 0], ["N", "6c", 0, 0, 0.2512], ["N", "18h", 0.1652, 0.8348, 0.585]], "relaxed_in": "r²SCAN", "starting_structure": "a calculated one from the Alexandria database"}, "values": {"plasma_frequency_eV": 1.71, "rms_fermi_velocity_1e5_m_per_s": 1.52, "resistivity_times_mean_free_path_1e-16_ohm_m2": 35.0, "lowest_plasma_frequency_eV": 1.34, "highest_plasma_frequency_eV": 1.87, "resistivity_times_mean_free_path_along_best_axis_1e-16_ohm_m2": 28.8, "resistivity_times_mean_free_path_along_worst_axis_1e-16_ohm_m2": 61.6}, "ground_state": {"method": "r²SCAN", "program": "dft", "energy_above_hull_meV_per_atom": 18, "magnetic_order": "antiferromagnetic", "kind_of_order_is_decided_in_this_method": false}, "notes_on_the_results": {"notes": ["The plasma frequency is 1.87 eV in the ab plane and 1.34 along c, with a root mean square of 1.71. On their own k-mesh, these sums have 0.76 states per eV and atom at the Fermi level.", "The resistivity times λ is 28.8 × 10⁻¹⁶ Ω m² in the ab plane and 61.6 along c, with a harmonic mean of 35.0.", "The remaining notes are on the crystal's structure and ground state.", "The magnetic order is undecided, since the lowest states are too close to rank with confidence."]}, "run_times": {"this_property": ["r²SCAN single point with band energies, 20 runs (32 atoms, 196 k-points, spin-polarised): from 1.8 min (bands at 28 k-points) to 14 min (bands at 320 k-points) on 16 vCPUs (Intel Xeon), summing to 2.5 h.", "BoltzTraP2, band interpolation and Boltzmann transport, 6 runs (32 atoms, 22 bands): from 3 s (28 irreducible k-points) to 57 s (2,480 irreducible k-points) on 4 vCPUs (AMD EPYC), summing to 85 s.", "Together these used 41 vCPU-hours."]}}